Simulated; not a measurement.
{"material": "amorphous SiO₂/largely crystalline HfO₂ with an oxide layer of 50% In and 50% La, at 10.9×10¹⁴ cations/cm²", "family": "thinner and thicker dipole layers between amorphous silica and largely crystalline hafnia", "design": {"dopant": "In", "codopant": "La", "share": 50, "cations": 12}, "added_cations_1e14_per_cm2": {"In": 5.44, "La": 5.44}, "method": "Learned potentials made this structure. NEP89 quenched the two films, and PET-MAD relaxed them, and then, with every mass set to 25 u, melted the middle of the stack at 5000 K, held it at 3200 K for 4.5 ps, cooled it to 1400 K in 9 ps and then to 100 K, and relaxed it. r²SCAN at 500 eV (PAW, Γ point, dipole correction) then relaxed it for up to 12 steps, towards 0.12 eV/Å. Atoms tagged 0 stayed where the potentials put them, and those tagged 2 moved as one body. The undoped stacks' and crystalline oxides' values were calculated beforehand in the DFT code, with the same PAW files. A threshold shift is the vacuum step of a blank, which is the same stack with a layer of HfO₂, less this stack's. The blank's layer has as many cations as this one. What HSE06 adds to the blank is taken from a blank with eight. No cell was tested for whether bonds still join the silica to the hafnia.", "check_against_measurements": "At this dose the method failed its check. With La, Al and Y, mean shifts from the blank were 0.37 V off, where predicting no shift gives 0.29, though the three came out in the measured order. From the stack with no layer, which wasn't the check's zero, they were 0.20 V off. The measured values were interpolated or scaled from other doses, and the other elements and quantities are unchecked at this one. No measured shift was compared for In. Measured with La alone, in other stacks: −55 mV for each 10¹⁴/cm² (Suarez-Segovia et al., IEEE Electron Device Letters), and −0.35 V from a cap of unknown dose (Sato et al., VLSI Symposium 2008).", "limits": "There is no silicon channel, gate metal or fixed charge, and the layer was put at the interface by hand. The potentials have no explicit long-range electrostatics. PET-MAD's energies favour large dipoles more than r²SCAN's do, so it probably exaggerates differences between layers. The slab's free faces can set its gap. The melt's height is fixed by an assumed volume for each oxide, which the added thickness mostly repeats.", "note": "This is one small glass. Its step scatters from glass to glass by 0.6 to 1.2 V, depending on the layer, so only the mean of many is a prediction. A state's shares are as the DFT code divides it among the atoms, and another division would give other shares.", "zero_of_the_shifts": "The blank only adds HfO₂ to HfO₂, which should shift nothing, yet its vacuum step lies 0.41 ± 0.05 V from that of the stack with no layer, for an unknown cause. So the zero of these shifts is unsure by about that much, and those from the blank were mostly more negative than the measured ones.", "threshold_shift_of_all_cells_V": {"mean": -0.712, "standard_error": 0.066, "cells": 126, "mean_from_the_stack_with_no_layer": -0.309}, "r2SCAN": {"vacuum_step_hafnia_less_silica_eV": -1.053, "slab_gap_eV": 2.915, "highest_filled_state_shares": {"O": 0.95, "Si": 0.0, "Hf": 0.03, "La": 0.01, "In": 0.01}, "lowest_empty_state_shares": {"O": 0.55, "Si": 0.04, "Hf": 0.01, "La": 0.02, "In": 0.38}, "threshold_shift_V": -1.494, "largest_force_left_eV_per_angstrom": 0.114, "dopants": {"In": {"effective_coordination_number": 4.86, "oxygen_bond_angstrom": 2.143, "share_of_its_oxygens_on_Si": 0.24, "share_of_its_oxygens_on_Hf": 0.6}, "La": {"effective_coordination_number": 5.18, "oxygen_bond_angstrom": 2.422, "share_of_its_oxygens_on_Si": 0.3, "share_of_its_oxygens_on_Hf": 0.59}}, "Si_O_Si_bridges": 43, "oxygens_on_one_Si": 10, "O_O_bonds": 0}, "structure_from_the_learned_potentials": {"cell_angstrom": [10.5, 10.5, 31.0], "elements": "O O Si O O O O Si Si O O Si O O O Si O O Si Si Si O O Si O O O Si O O Si Si O O O O O Si Si O O O Si Si O O Si O O Si O O O O O O O O O Si O Si Si O O O O Si Si O O Si Hf O O O Hf Hf O O O Hf O Hf O Hf Hf O O Hf Hf O O O O Hf O O O O Hf Hf O Hf Hf O O O O O O O O O Hf Hf Hf Hf O O O O O Hf O O Hf O O O O Hf O O O Hf Hf O O O Hf O O O La O O La O In La In In O O In O O O La O O O In O La O O O O O La In O", "tags": "100010111010110001101101111100110011101101010001000101011110010100001000112212121111212222222122211212122112112211121222122111111112122211221221111111111111111111111111111111", "positions_angstrom": [[9.437, 2.675, 10.527], [0.514, 7.755, 8.14], [7.578, 5.099, 6.179], [5.448, 2.96, 7.533], [7.911, 10.039, 12.758], [6.96, 9.418, 5.961], [9.404, 7.935, 11.712], [8.589, 3.456, 11.69], [2.636, 0.516, 9.605], [1.35, 4.02, 5.594], [6.748, 9.102, 18.136], [0.034, 3.964, 6.579], [1.282, 1.403, 9.884], [3.008, 5.166, 12.02], [3.249, 5.728, 5.824], [6.077, 6.374, 8.432], [7.47, 6.648, 5.605], [9.749, 6.252, 9.747], [10.171, 1.249, 10.15], [3.808, 7.034, 6.589], [5.56, 2.64, 11.042], [6.965, 3.228, 11.656], [5.039, 7.69, 5.76], [8.807, 9.461, 11.55], [0.5, 5.838, 12.074], [7.928, 9.674, 10.208], [5.963, 1.111, 10.667], [3.443, 3.844, 12.955], [6.71, 7.757, 7.865], [0.316, 5.029, 7.77], [6.504, 10.328, 9.806], [3.111, 9.041, 12.037], [4.504, 6.445, 7.963], [2.979, 3.756, 7.666], [3.073, 10.323, 11.009], [2.074, 7.83, 11.668], [8.635, 5.092, 11.737], [4.164, 3.02, 8.49], [9.597, 6.357, 11.35], [10.026, 0.083, 11.284], [4.05, 3.232, 5.342], [1.846, 6.03, 9.768], [5.555, 2.891, 5.926], [8.864, 6.232, 15.616], [9.461, 0.794, 8.773], [3.743, 1.508, 8.898], [9.966, 0.881, 7.243], [5.521, 9.069, 10.034], [0.534, 10.145, 6.93], [2.902, 4.169, 6.074], [2.411, 9.718, 8.67], [5.952, 6.475, 10.052], [6.595, 4.036, 5.414], [9.223, 2.803, 13.052], [0.008, 2.388, 6.966], [6.86, 7.646, 12.169], [5.399, 9.336, 21.117], [4.428, 2.734, 12.201], [2.028, 2.974, 13.189], [0.559, 6.25, 8.781], [9.084, 4.483, 6.013], [5.76, 7.787, 11.04], [1.488, 8.949, 7.584], [4.88, 3.56, 9.862], [8.576, 0.774, 6.433], [6.12, 1.372, 5.751], [6.996, 5.216, 7.714], [7.029, 0.372, 6.687], [1.951, 6.22, 11.398], [2.605, 8.134, 6.698], [6.599, 0.377, 8.312], [6.583, 7.89, 6.241], [1.231, 2.795, 16.93], [0.225, 9.503, 20.464], [6.547, 5.562, 25.65], [1.628, 0.314, 23.844], [4.438, 3.888, 21.591], [2.739, 9.06, 24.126], [3.333, 3.656, 19.916], [9.404, 3.812, 23.646], [9.662, 3.228, 17.272], [1.9, 2.161, 20.012], [4.631, 7.596, 15.748], [9.634, 3.796, 21.6], [4.104, 2.064, 25.614], [7.085, 8.897, 20.052], [0.152, 0.31, 25.231], [4.158, 0.314, 23.65], [9.353, 2.063, 25.606], [2.742, 2.063, 24.135], [7.988, 5.561, 24.122], [9.351, 5.566, 25.602], [6.548, 9.056, 25.651], [5.551, 5.636, 21.992], [1.295, 2.062, 25.658], [5.403, 0.308, 25.235], [4.155, 3.81, 23.651], [8.363, 5.458, 22.064], [0.213, 2.114, 21.12], [6.874, 3.809, 23.843], [4.189, 7.403, 21.433], [5.402, 7.308, 25.229], [8.141, 9.692, 15.449], [5.402, 3.81, 25.236], [7.99, 2.06, 24.128], [5.708, 7.152, 19.947], [7.878, 0.432, 19.898], [1.625, 3.812, 23.845], [0.028, 10.169, 14.049], [5.4, 1.911, 21.359], [9.402, 7.31, 23.639], [6.875, 0.31, 23.841], [8.448, 4.002, 19.875], [8.643, 5.93, 17.212], [6.945, 2.263, 20.173], [0.15, 3.811, 25.234], [1.105, 9.782, 18.644], [2.738, 5.563, 24.128], [1.294, 5.564, 25.652], [9.406, 0.315, 23.644], [0.373, 5.175, 20.868], [4.153, 7.309, 23.644], [6.547, 2.058, 25.655], [4.024, 0.256, 21.522], [8.204, 2.214, 21.957], [3.578, 5.6, 18.037], [9.782, 4.784, 18.394], [5.862, 4.1, 19.994], [4.266, 4.346, 14.214], [8.268, 7.16, 19.932], [3.03, 9.05, 22.097], [0.15, 7.311, 25.226], [1.337, 4.564, 15.829], [1.621, 7.312, 23.834], [4.105, 9.059, 25.601], [7.988, 9.06, 24.12], [6.99, 5.675, 20.611], [8.281, 9.075, 21.915], [6.872, 7.31, 23.833], [1.296, 9.058, 25.651], [2.219, 5.526, 19.585], [9.354, 9.062, 25.596], [4.103, 5.564, 25.606], [2.92, 2.105, 21.977], [5.937, 6.876, 17.334], [7.393, 6.821, 15.196], [1.001, 1.23, 18.379], [6.594, 3.993, 14.727], [2.95, 9.764, 13.479], [0.218, 3.87, 14.215], [10.145, 7.445, 21.367], [1.701, 0.865, 13.798], [10.212, 9.099, 15.836], [3.144, 2.508, 17.207], [3.044, 5.506, 21.82], [4.683, 3.566, 17.967], [1.126, 3.76, 18.835], [7.33, 1.878, 15.17], [9.808, 9.782, 17.781], [2.364, 6.686, 16.301], [6.004, 4.576, 16.776], [0.776, 6.254, 18.371], [4.479, 8.14, 12.064], [8.77, 0.863, 14.111], [1.665, 8.847, 16.946], [7.822, 0.603, 17.305], [2.824, 0.345, 19.908], [8.974, 4.876, 14.727], [2.754, 7.408, 20.06], [0.568, 1.935, 15.2], [6.179, 2.008, 18.381], [6.321, 8.586, 14.184], [9.423, 0.364, 21.444], [10.211, 7.106, 15.378]]}, "structure_after_r2SCAN": {"cell_angstrom": [10.5, 10.5, 31.0], "elements": "O O Si O O O O Si Si O O Si O O O Si O O Si Si Si O O Si O O O Si O O Si Si O O O O O Si Si O O O Si Si O O Si O O Si O O O O O O O O O Si O Si Si O O O O Si Si O O Si Hf O O O Hf Hf O O O Hf O Hf O Hf Hf O O Hf Hf O O O O Hf O O O O Hf Hf O Hf Hf O O O O O O O O O Hf Hf Hf Hf O O O O O Hf O O Hf O O O O Hf O O O Hf Hf O O O Hf O O O La O O La O In La In In O O In O O O La O O O In O La O O O O O La In O", "tags": "100010111010110001101101111100110011101101010001000101011110010100001000112212121111212222222122211212122112112211121222122111111112122211221221111111111111111111111111111111", "positions_angstrom": [[9.482, 2.7, 10.544], [0.514, 7.755, 8.14], [7.578, 5.099, 6.179], [5.448, 2.96, 7.533], [7.969, 10.114, 12.77], [6.96, 9.418, 5.961], [9.467, 7.983, 11.726], [8.646, 3.501, 11.711], [2.64, 0.521, 9.601], [1.35, 4.02, 5.594], [6.862, 9.443, 18.273], [0.034, 3.964, 6.579], [1.292, 1.422, 9.849], [3.091, 5.213, 11.977], [3.249, 5.728, 5.824], [6.077, 6.374, 8.432], [7.47, 6.648, 5.605], [9.772, 6.264, 9.771], [10.189, 1.268, 10.143], [3.808, 7.034, 6.589], [5.612, 2.662, 11.03], [7.026, 3.258, 11.622], [5.039, 7.69, 5.76], [8.843, 9.5, 11.562], [0.565, 5.887, 12.078], [7.95, 9.69, 10.224], [5.999, 1.124, 10.676], [3.538, 3.901, 12.916], [6.71, 7.757, 7.865], [0.316, 5.029, 7.77], [6.53, 10.341, 9.812], [3.145, 9.097, 12.051], [4.504, 6.445, 7.963], [2.979, 3.756, 7.666], [3.099, 10.358, 11.005], [2.157, 7.852, 11.648], [8.686, 5.137, 11.771], [4.164, 3.02, 8.49], [9.646, 6.399, 11.376], [10.064, 0.105, 11.274], [4.05, 3.232, 5.342], [1.862, 6.045, 9.747], [5.555, 2.891, 5.926], [9.012, 6.437, 15.674], [9.461, 0.794, 8.773], [3.743, 1.508, 8.898], [9.966, 0.881, 7.243], [5.541, 9.083, 10.018], [0.534, 10.145, 6.93], [2.902, 4.169, 6.074], [2.411, 9.718, 8.67], [5.941, 6.495, 10.054], [6.595, 4.036, 5.414], [9.292, 2.91, 13.091], [0.008, 2.388, 6.966], [6.926, 7.692, 12.13], [5.585, 9.731, 21.23], [4.467, 2.745, 12.167], [2.116, 3.069, 13.19], [0.559, 6.25, 8.781], [9.084, 4.483, 6.013], [5.784, 7.818, 11.043], [1.488, 8.949, 7.584], [4.912, 3.567, 9.844], [8.576, 0.774, 6.433], [6.12, 1.372, 5.751], [6.996, 5.216, 7.714], [7.029, 0.372, 6.687], [2.012, 6.249, 11.372], [2.605, 8.134, 6.698], [6.599, 0.377, 8.312], [6.583, 7.89, 6.241], [1.412, 3.142, 16.983], [0.396, 9.889, 20.497], [6.788, 5.983, 25.754], [1.869, 0.735, 23.948], [4.629, 4.282, 21.691], [2.98, 9.482, 24.23], [3.536, 4.065, 20.0], [9.645, 4.233, 23.75], [9.886, 3.626, 17.356], [2.11, 2.549, 20.059], [4.781, 7.863, 15.782], [9.839, 4.199, 21.695], [4.345, 2.485, 25.719], [7.261, 9.28, 20.178], [0.393, 0.731, 25.336], [4.399, 0.735, 23.754], [9.594, 2.484, 25.71], [2.982, 2.484, 24.239], [8.23, 5.982, 24.226], [9.592, 5.987, 25.706], [6.789, 9.478, 25.755], [5.769, 6.025, 22.125], [1.536, 2.483, 25.762], [5.644, 0.729, 25.339], [4.396, 4.232, 23.755], [8.597, 5.87, 22.165], [0.432, 2.523, 21.196], [7.115, 4.23, 23.948], [4.367, 7.809, 21.534], [5.643, 7.729, 25.333], [8.158, 9.879, 15.512], [5.643, 4.23, 25.34], [8.231, 2.481, 24.232], [5.889, 7.532, 20.066], [8.05, 0.816, 19.987], [1.866, 4.232, 23.949], [0.054, 10.38, 14.109], [5.61, 2.308, 21.443], [9.643, 7.731, 23.743], [7.116, 0.731, 23.945], [8.636, 4.38, 19.984], [8.815, 6.255, 17.294], [7.152, 2.664, 20.26], [0.391, 4.232, 25.338], [1.222, 10.169, 18.661], [2.98, 5.984, 24.233], [1.535, 5.985, 25.756], [9.647, 0.736, 23.748], [0.532, 5.575, 20.858], [4.394, 7.73, 23.749], [6.788, 2.479, 25.759], [4.219, 0.666, 21.616], [8.425, 2.62, 22.05], [3.773, 5.996, 18.082], [9.986, 5.154, 18.505], [6.059, 4.504, 20.102], [4.425, 4.41, 14.126], [8.456, 7.563, 20.048], [3.228, 9.463, 22.199], [0.391, 7.732, 25.33], [1.557, 4.827, 15.771], [1.862, 7.733, 23.938], [4.346, 9.48, 25.705], [8.23, 9.481, 24.225], [7.182, 6.067, 20.741], [8.495, 9.497, 22.019], [7.114, 7.732, 23.937], [1.537, 9.479, 25.755], [2.423, 5.919, 19.62], [9.595, 9.483, 25.7], [4.344, 5.985, 25.71], [3.138, 2.528, 22.067], [6.08, 7.2, 17.434], [7.521, 6.969, 15.231], [1.144, 1.604, 18.465], [6.714, 4.238, 14.802], [2.927, 9.824, 13.482], [0.349, 4.018, 14.245], [10.341, 7.841, 21.469], [1.764, 0.991, 13.878], [10.25, 9.34, 15.924], [3.307, 2.814, 17.397], [3.248, 5.903, 21.939], [4.852, 3.91, 18.076], [1.342, 4.142, 18.886], [7.449, 2.117, 15.243], [9.914, 10.157, 17.822], [2.472, 7.005, 16.305], [6.133, 4.897, 16.831], [0.999, 6.609, 18.359], [4.545, 8.241, 12.101], [8.764, 0.993, 14.125], [1.746, 9.185, 16.969], [7.864, 0.875, 17.368], [3.041, 0.751, 19.995], [9.146, 5.061, 14.812], [2.92, 7.785, 20.172], [0.784, 2.145, 15.316], [6.384, 2.403, 18.471], [6.402, 8.684, 14.172], [9.631, 0.773, 21.519], [10.322, 7.36, 15.4]]}, "run_times": ["melt and quench of 2 cells with the learned potential PET-MAD, 64 runs (174 atoms): 2,218 to 4,965 s each on 4 vCPUs (AMD EPYC, Intel Xeon).", "r²SCAN relaxation, 128 runs (174 atoms): 149 to 1,180 s each on 16 vCPUs (AMD EPYC, Intel Xeon).", "HSE06 single point, 4 runs (174 atoms): 470 to 795 s each on 16 vCPUs (AMD EPYC, Intel Xeon)."]}